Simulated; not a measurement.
{"formula": "YMg4Pd5", "space_group": "P4/mmm", "property": "optical response and colour of a metal", "method": {"name": "r²SCAN", "program": "dft", "known_error": "In our tests on 21 metals, its reflectance near 633 nm missed the measured one by 4 percentage points in the median, but by 19 to 28 in copper, TiN and AuAl₂, and in an earlier test by 38 in VN."}, "notes": ["The spectrum is that of independent particles, without local fields or spin–orbit coupling. The free electrons' damping isn't calculated, but taken as 0.1 eV. The transitions between bands are smeared by 0.1 eV, and their lifetimes, which would smooth peaks and dips, are left out.", "A reflectance is a flat surface's at normal incidence, and the colour is that of its mirror reflection in daylight. They and ε are means over polarisations. The film is free-standing and has that mean ε, and the sunlight is AM1.5G. The sphere is far smaller than the wavelength, and a value for a range is a mean over photon energy.", "The lowest plasmon is taken as the first energy at which ε₁ rises through zero with an ε₂ under 2, or under 5 if that zero is sharp. The strongest peak of energy loss can lie far higher. Over 8 eV ε₁ often grazes zero, so the plasmon can be many eV wide, and another zero could have counted. Its energy hasn't been tested against measurement."], "structure": {"cell": {"a": 3.225, "c": 16.216}, "sites": [["Y", "1a", 0, 0, 0], ["Mg", "2g", 0, 0, 0.2144], ["Mg", "2g", 0, 0, 0.4049], ["Pd", "1d", 0.5, 0.5, 0.5], ["Pd", "2h", 0.5, 0.5, 0.119], ["Pd", "2h", 0.5, 0.5, 0.3101]], "relaxed_in": "r²SCAN", "starting_structure": "a calculated one from the Alexandria database"}, "values": {"unscreened_plasma_energy_of_free_electrons_eV": 5.74, "least_unscreened_plasma_energy_over_polarisations_eV": 5.58, "polarisation_of_plasmon_and_onset": "none, as they are those of the mean ε", "lowest_plasmon_eV": 12.25, "interband_onset_eV": null, "reflectance_percent": {"450 nm": 53, "550 nm": 64, "633 nm": 67, "650 nm": 69}, "permittivity_at_633_nm": {"ε1": -9.6, "ε2": 9.9}, "interband_ε2": {"0.5 eV": 80, "0.75 eV": 46, "1 eV": 23, "1.25 eV": 13, "1.5 eV": 10, "2 eV": 9.4, "3 eV": 6.4, "5 eV": 4.6}, "plasmonic_quality_−ε1/ε2_at_633_nm": 0.98, "colour_CIELAB": {"L*": 84, "a*": -1, "b*": 10, "C*": 10}, "sunlight_absorbed_by_an_opaque_piece_percent": 27, "daylight_through_a_10_nm_film_percent": 40, "width_of_hyperbolic_range_eV": 0.0, "absorption_of_a_small_sphere_in_water_um2_per_um3": {"400 to 700 nm": 31, "700 to 1350 nm": 3.8}, "mean_interband_ε2_from_800_to_2500_nm": 29}, "ground_state": {"method": "r²SCAN", "program": "dft", "energy_above_hull_meV_per_atom": 31, "magnetic_order": "none"}, "notes_on_the_results": {"notes": ["The free electrons' plasma energy is 5.74 eV (5.8 across c and 5.6 along c). The mean ε₁ first rises through zero at 6.99 eV, but with an ε₂ of 2.7 that is too damped to count as a plasmon. With such a loss a zero counts only if its width is under a fifth of its energy, and this one's width is 2.87 eV. The lowest zero that is sharp, or has little loss, is the plasmon at 12.25 eV.", "The mean ε₂ of the transitions between bands is already over 1 at 0.3 eV, the lowest energy that is looked at, so no onset is given. A clear window, in which it stays under 1 just above the plasmon, is looked for only where the plasmon lies under 5 eV.", "At 633 nm, depending on the polarisation, it reflects 66% across c and 69% along c, a contrast of 3 points.", "The absorption of a small sphere of it in water has no strong, clear peak between 0.5 and 5 eV, but rises to 99 μm² per μm³ by 5 eV. The sphere's plasmon needs ε₁ near −3.5 and a small ε₂.", "From 7.29 eV to 7.95 eV, ε₁ is negative for one polarisation and positive for another, and that is the widest of several such stretches. But to count as hyperbolic it has to be larger in size than ε₂ in both, and no such range is 0.05 eV wide. Within that stretch it comes nearest at 7.80 eV, where ε is 0.23 + 2.7i across c and −0.38 + 2.7i along c."]}, "run_times": {"this_property": ["r²SCAN single point with independent-particle optics (10 atoms, 392 k-points, 155 bands, k·p interpolation between the k-points): 2.0 min on 4 vCPUs (AMD EPYC)."]}}